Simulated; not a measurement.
{"formula": "Cs4CdZnPb2", "space_group": "C2/m", "property": "spin–orbit splittings at the band edges", "method": {"name": "r²SCAN with spin–orbit coupling", "program": "dft", "known_error": "In our tests on 11 semiconductors with no atom heavier than tellurium, r²SCAN's split-off energies were typically 5% under the measured ones (in Carrier and Wei, arXiv:cond-mat/0403409), while its gaps are usually too narrow, and its spin splittings have had only one test against measurement (Sakano et al., arXiv:1205.3005)."}, "notes": ["The bands, and so the gap, were made self-consistent with spin–orbit coupling, with no atom moved.", "The crystal has an inversion, which with time reversal keeps every level twofold, so no band's spins are split.", "Coordinates of k are in the reciprocal axes of the conventional cell."], "caution": "The crystal's structure or ground state is in some doubt; see the notes after the results.", "structure": {"cell": {"a": 8.584, "b": 12.17, "c": 7.157, "beta": 90.65}, "sites": [["Cs", "8j", 0.1568, 0.3335, 0.7496], ["Cd", "2a", 0, 0, 0], ["Zn", "2c", 0, 0, 0.5], ["Pb", "4i", 0.2424, 0, 0.7364]], "relaxed_in": "r²SCAN", "starting_structure": "a calculated one from the Open Quantum Materials Database"}, "values": {"r²SCAN_gap_without_the_coupling_eV": 0.63, "r²SCAN_gap_with_the_coupling_eV": 0.62, "valence_top_at": "near k = (0.44, 0, −0.39)", "conduction_bottom_at": "near k = (0.02, 0, −0.04)", "valence_spin_splitting_meV": 0, "valence_spin_splitting_coefficient_α_eV_Å": 0, "conduction_spin_splitting_meV": 0, "conduction_spin_splitting_coefficient_α_eV_Å": 0}, "ground_state": {"method": "r²SCAN", "program": "dft", "energy_above_hull_meV_per_atom": 2, "magnetic_order": "none"}, "notes_on_the_results": {"notes": ["Without the coupling, neither edge is a threefold level that lies clear of the other bands, so no split-off energy is given.", "The remaining notes are on the crystal's structure and ground state.", "Spin–orbit coupling narrows the gap in r²SCAN little, if at all. In our tests on such compounds of Pb, Bi or Po, that gap was typically 20 to 30% narrower than HSE06's, which may itself be too wide."]}, "run_times": {"this_property": ["r²SCAN+SOC single point with band energies (8 atoms, 48 k-points, with a search for the band edges over many further k-points): 20 s on 16 vCPUs (AMD EPYC)."]}}